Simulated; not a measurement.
{"formula": "As2O3", "space_group": "P2_1/c", "property": "relaxed structure and ground state", "method": {"name": "BLYP", "program": "dft", "in_general": "The crystal is relaxed with density functional theory in a plane-wave PAW code, using BLYP, a GGA functional, with spin. DFT starts from a learned potential's guess (PET-MAD or PET-OMat) where that lies near the starting structure, and from the starting structure too where the guess goes far. A few collinear magnetic orders are tried wherever a moment survives, and the relaxation keeps the starting symmetry unless such an order lowers it. All this is at 0 K, for perfectly ordered crystals, without zero-point energy, spin–orbit coupling, a Hubbard U or long-range dispersion forces."}, "caution": "Some of these results are doubtful; see the notes after them.", "structure": {"cell": {"a": 4.803, "b": 19.889, "c": 7.39, "beta": 126.87}, "sites": [["As", "4e", 0.0789, 0.1853, 0.0893], ["As", "4e", 0.2403, 0.1508, 0.722], ["O", "4e", 0.0325, 0.6553, 0.6827], ["O", "4e", 0.0927, 0.2245, 0.5405], ["O", "4e", 0.3689, 0.6796, 0.5052]], "relaxed_in": "BLYP", "starting_structure": "a measured one from the Crystallography Open Database", "before_relaxation": {"space_group": "P2_1/c", "cell": {"a": 4.53, "b": 12.99, "c": 6.698, "beta": 128.56}, "sites": [["As", "4e", 0.1459, 0.1496, 0.1416], ["As", "4e", 0.2846, 0.1017, 0.7423], ["O", "4e", 0.01, 0.6025, 0.6613], ["O", "4e", 0.1271, 0.219, 0.5647], ["O", "4e", 0.3156, 0.6381, 0.4608]]}}, "values": {"volume_Å3_per_atom": 28.24, "density_g_per_cm3": 2.33, "formation_energy_eV_per_atom": -1.209, "band_gap_eV": 4.31, "least_direct_gap_eV": 4.32, "magnetic_order": "none"}, "measured": ["The calculation began from the structure of COD 9009693 (Pertlik, Monatshefte für Chemie - Chemical Monthly, 1978, doi:10.1007/BF00906344)."], "notes_on_the_results": {"notes": ["Relaxed As₂O₃: space group P2_1/c, 20 atoms in the primitive cell, 28.24 Å³ per atom, 2.33 g/cm³", "Neighbours: As1 has 3 O (1 at 1.82 and 2 at 1.84 Å) [AsO₃ trigonal pyramid]. As2 has 3 O (2 at 1.82 and 1 at 1.84 Å) [AsO₃ trigonal pyramid]. O1 has 2 As at 1.82 and 1.84 Å (129° apart). O2 has 2 As at 1.82 and 1.84 Å (133° apart). O3 has 2 As at 1.82 and 1.84 Å (129° apart).", "The strongest bonds, judged by their lengths, form layers, and the shortest contact between those is As–As at 6.56 Å.", "DFT ends in this structure from a learned potential's guess, which lay near the starting structure.", "Formation energy: −1.209 eV per atom, from grey As (space group R-3m) and O₂ molecules.", "Magnetism: no moments survive from a start with parallel spins.", "Band gap (BLYP): 4.31 eV, indirect, from Γ to a point near k = (0.18, 0, −0.55). The least direct gap is 4.32 eV, at Γ. Here k is in the reciprocal axes of the conventional cell."], "on_the_method": {"caveats": ["Its layers, chains or molecules are all but unbound in this functional, so its volume probably depends on where the relaxation stopped."]}}, "run_times": {"this_calculation": ["BLYP single point (20 atoms, 30 k-points, spin-polarised): 23 s on 4 vCPUs (AMD EPYC).", "BLYP relaxation, unconverged (20 atoms, 30 k-points, 30 steps): 4.9 min on 4 vCPUs (AMD EPYC).", "BLYP relaxation, 2 runs (20 atoms): 18 s (18 k-points, 2 steps) and 3.5 min (20 k-points, 25 steps) on 4 vCPUs (AMD EPYC).", "BLYP relaxation (20 atoms, 70 k-points, 2 steps): 28 s on 16 vCPUs (Intel Xeon).", "BLYP single point with band energies, 2 runs (20 atoms, 18 k-points): 12 s (bands at 59 k-points) and 12 s (bands at 32 k-points) on 16 vCPUs.", "Together these used 50 vCPU-minutes."]}}